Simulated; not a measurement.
{"formula": "La3Y12Sc", "space_group": "P4/mmm", "property": "relaxed structure and formation energy", "method": {"name": "r²SCAN", "program": "dft", "known_error": "On alloys and other crystals with few anions or none in our tests, it missed measured formation enthalpies by 0.05 eV per atom and volumes by 1.5% on average. Its competing phases and elements may have used any of our builds. Put on one zero, their energies agreed within 0.13 meV per atom in nine of ten, but about one magnetic run in fifty ended in another state."}, "notes": ["A learned potential took the relaxation's first steps, and DFT finished it. No distortion of lower symmetry was looked for, except any that an order of spins or orbitals brings, so the crystal may be unstable against one.", "The hull is built from a list of measured and predicted phases of these elements, in the same method. Most of those were relaxed by a learned potential and then loosely by DFT, which in a few left the potential's cell as it was.", "In our tests the cohesive energies of 22 transition metals missed by 0.4 eV per atom on average, and a compound carries its elements' errors in proportion.", "The states at the Fermi level are averaged over about 0.1 eV.", "A label such as La1 counts that element's sites, in the structure's order.", "The formation energy is relative to double hcp La, hcp Y (ferromagnetic in r²SCAN, unlike the real metal; the moments lower that metal by about 40 meV per Y atom) and hcp Sc (ferromagnetic in r²SCAN, unlike the real metal; the moments lower that metal by about 40 meV per Sc atom).", "Our list of phases has no other structure of this formula, so none was compared.", "r²SCAN can give a metal moments that are too large, or that the real one lacks, and can choose the wrong order."], "values": {"formation_energy_eV_per_atom": 0.041, "energy_above_hull_meV_per_atom": 41, "cohesive_energy_eV_per_atom": 4.04, "band_gap_eV": 0.0, "states_at_fermi_level_per_eV_per_atom": 0.77, "unenhanced_sommerfeld_coefficient_mJ_per_K2_per_mol_of_atoms": 1.82, "density_g_per_cm3": 4.68, "volume_Å3_per_atom": 33.91, "magnetic_order": "antiferromagnetic", "kind_of_order_is_decided_in_this_method": true, "net_moment_μB_per_formula_unit": 0.0, "dimensions_of_bonding": 3, "is_polar": false, "nearest_neighbours_Å": {"Y–Sc": 3.56, "Y–Y": 3.56, "La–Y": 3.6}, "neighbours": {"La1 and La2": "12 Y at 3.60 to 3.68 Å [cuboctahedron]", "Y1 and Y3": "4 La at 3.60 Å and 8 Y at 3.65 to 3.70 Å [cuboctahedron]", "Y2": "8 Y at 3.56 Å and 4 Sc at 3.60 Å [cuboctahedron]", "Y4": "8 Y (4 at 3.60, 2 at 3.68 and 2 at 3.70 Å) and 4 La (2 at 3.67 and 2 at 3.68 Å) [cuboctahedron]", "Y5": "8 Y (2 at 3.56, 4 at 3.60 and 2 at 3.65 Å), 2 Sc at 3.56 Å and 2 La at 3.68 Å [cuboctahedron]", "Sc": "12 Y (8 at 3.56 and 4 at 3.60 Å) [cuboctahedron]"}, "lowest_mixture_of_other_formulas": [{"formula": "Y", "share_of_atoms": 0.75}, {"formula": "La", "share_of_atoms": 0.188}, {"formula": "Sc", "share_of_atoms": 0.062}], "energy_above_that_mixture_meV_per_atom": 41}, "structure": {"cell": {"a": 5.093, "c": 20.918}, "sites": [["La", "1a", 0, 0, 0], ["La", "2g", 0, 0, 0.2537], ["Y", "1c", 0.5, 0.5, 0], ["Y", "1d", 0.5, 0.5, 0.5], ["Y", "2h", 0.5, 0.5, 0.2555], ["Y", "4i", 0, 0.5, 0.1272], ["Y", "4i", 0, 0.5, 0.3808], ["Sc", "1b", 0, 0, 0.5]], "relaxed_in": "r²SCAN", "before_relaxation": {"source": "a calculated one from the Alexandria database", "space_group": "P4/mmm", "cell": {"a": 5.08, "c": 20.302}, "sites": [["La", "1a", 0, 0, 0], ["La", "2g", 0, 0, 0.2522], ["Y", "1c", 0.5, 0.5, 0], ["Y", "1d", 0.5, 0.5, 0.5], ["Y", "2h", 0.5, 0.5, 0.2549], ["Y", "4i", 0, 0.5, 0.1272], ["Y", "4i", 0, 0.5, 0.3821], ["Sc", "1b", 0, 0, 0.5]]}}, "run_times": {"relaxation_and_ground_state": ["The learned potential PET-MAD, first guess at the structure, which DFT may not use (16 atoms): 13 s on 4 vCPUs (AMD EPYC).", "r²SCAN single point (16 atoms, 32 k-points, spin-polarised): 4.0 min on 4 vCPUs (AMD EPYC).", "r²SCAN relaxation, 2 runs (spin-polarised, 5 steps): 47 s (16 atoms, 72 k-points) and 1.9 min (32 atoms, 49 k-points) on 16 vCPUs (AMD EPYC).", "r²SCAN single point, 17 runs (16 atoms, 64 k-points, light settings): from 18 s to 3.5 min (spin-polarised) on 4 vCPUs (AMD EPYC), summing to 20 min.", "r²SCAN single point, 18 runs (spin-polarised): from 20 s (16 atoms, 100 k-points, light settings) to 7.0 min (32 atoms, 50 k-points, light settings) on 16 vCPUs (AMD EPYC), summing to 28 min.", "r²SCAN single point with band energies (32 atoms, 243 k-points, bands at 49 k-points, spin-polarised): 4.4 min on 16 vCPUs (AMD EPYC).", "Together these used 11 vCPU-hours."]}}